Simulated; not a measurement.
{"formula": "TeO2", "space_group": "Ima2", "property": "lattice thermal conductivity", "of": {"temperature_K": 300}, "method": {"name": "the phonons' Boltzmann equation with three-phonon, four-phonon and isotope scattering, and wave-like tunnelling between branches, on forces from r²SCAN", "program": "The DFT code, phono3py 4.13 and FourPhonon 1.3, with our own scripts for the force constants", "known_error": "In our tests near 300 K, some in PBEsol, crystals that were too anharmonic for this method or had imaginary modes came out at 0.3 to 4 times the measured value."}, "notes": ["An element's sites are numbered in the order in which the structure lists them.", "Wavevectors q are in the reciprocal axes of the conventional cell. After ≡ comes the shortest equivalent one.", "The values leave out spin–orbit coupling.", "The remaining notes are on the crystal's structure and ground state.", "The gap in r²SCAN is typically 20 to 30% too narrow, by our tests.", "With spin–orbit coupling a gap in r²SCAN is usually too narrow, so it needn't be nearer the real one than the gap without."], "caution": "Some of these results are doubtful; see the notes after them.", "values": {"conductivity_W_per_m_K": null}, "structure": {"cell": {"a": 6.885, "b": 13.096, "c": 4.502}, "sites": [["Te", "4b", 0.25, 0.127, 0], ["Te", "4b", 0.25, 0.6437, 0.2071], ["O", "4b", 0.25, 0.5146, 0.517], ["O", "4b", 0.25, 0.7048, 0.5908], ["O", "8c", 0.0556, 0.148, 0.7104]], "relaxed_in": "r²SCAN", "starting_structure": "a calculated one from the Alexandria database"}, "ground_state": {"method": "r²SCAN", "program": "dft", "energy_above_hull_meV_per_atom": 35, "magnetic_order": "none"}, "notes_on_the_results": {"notes": ["The conductivity isn't settled, since at 300 K the calculated widths of its phonons are on average 12.0% of their frequencies, and we trust this perturbation theory only up to 8%. Without four-phonon scattering, whose calculated rates are unsure once they are so high, the mean width would be 5.3%. The fitted force constants give no imaginary phonon.", "The solution itself came to 0.93 W/(m K), as a mean over directions. That and the figures below may be far off, and count as no values. In our tests, crystals that were too anharmonic mostly came out at 0.4 to 0.9 times their measured conductivities, but CuI at 4 times. The force constants were fitted to the forces in 118 randomly displaced supercells, with Born charges found by perturbation theory with r²SCAN.", "By direction, the solution came to 1.33 W/(m K) along a, 0.93 along b and 0.54 along c.", "The heat capacity is 1.95 MJ/(m³ K). In displacements as large as classical thermal motion's, the cubic forces are 16% of the harmonic ones. The strongest bonds set that figure, which says little of a loosely held atom. Over all the modes, most of which carry little heat, the phonons' widths are on average 12.0% of their frequencies, and would be 5.3% without four-phonon scattering. Four-phonon collisions make 39% of the scattering of those that carry the heat.", "Half of the heat is carried by phonons below 117 cm⁻¹, and nine tenths below 589, in a spectrum that reaches 813 and whose widest gap runs from 525 to 568. Half is carried by free paths of over 0.82 nm, in modes that hold 7.9% of the heat capacity. Half is carried by phonons that are faster than 2.0 km/s, and half by those that live longer than 0.42 ps. These medians follow whichever modes still carry the heat, so more scattering can raise them. Those figures are of the mean over directions. In the worst one, half of the heat is carried by modes that hold 0.62% of the heat capacity, and the carriers' velocities have a median component that way of 1.4 km/s, and their lifetimes a median of 1.2 ps. In the best, those are 6.0%, 2.1 km/s and 0.29 ps.", "By frequency, in steps of 100 cm⁻¹ from zero, the shares of the heat are 46, 15, 19, 3, 5, 3 and 7%, with 2% above 700. By branch, counted from the lowest at each wavevector, the first 6 carry 8, 17, 10, 2, 6 and 2%, and the other 30 together 56%.", "These are the 8 modes with the largest shares of the heat on this mesh of 770 wavevectors, each with its number of equivalent wavevectors, its frequency, speed and lifetime, and their joint share: branch 2 at q = (0, 1/5, 1/11), ×4, 18 cm⁻¹, 2.0 km/s, 23 ps, 3.3%; branch 2 at q = (0, 0, 1/11), ×2, 15 cm⁻¹, 2.2 km/s, 24 ps, 2.6%; branch 1 at q = (1/7, 0, 0), ×2, 10 cm⁻¹, 1.6 km/s, 20 ps, 1.2%; branch 2 at q = (0, 2/5, 1/11), ×4, 27 cm⁻¹, 2.1 km/s, 9.0 ps, 1.1%; branch 3 at q = (0, 1/5, 0), ×2, 21 cm⁻¹, 4.0 km/s, 4.4 ps, 1.0%; branch 1 at q = (1/7, 0, 1/11), ×4, 18 cm⁻¹, 1.8 km/s, 7.9 ps, 1.0%; branch 3 at q = (0, 0, 1/11), ×2, 19 cm⁻¹, 2.7 km/s, 5.8 ps, 0.9%; branch 2 at q = (1/7, 1/5, 1/11), ×8, 28 cm⁻¹, 2.7 km/s, 2.0 ps, 0.9%. The modes nearest Γ also stand for the longer waves that the mesh misses, so their shares, and those of the lowest frequencies, depend on the mesh. The four-phonon rates are sampled at random, so the lifetime and share of a mode that is scattered mostly that way can be far off.", "It would be 66% higher without four-phonon scattering, the same with one isotope of each element, and 1% lower by relaxation times, which treat every collision as resisting the flow. Tunnelling between modes gives 49% of it, or 0.45 W/(m K), which is left out of the shares of the heat above. Our own correction for the longest sound waves, which phono3py's mesh samples poorly, gives 3% of the conductivity. In grains of 100 nm, whose walls scatter every phonon, it is 0.91 W/(m K), or 98% as much. That includes 0.45 W/(m K) of tunnelling, which was calculated again with the walls' scattering added to the modes' widths. Of the heat in those grains, tunnelling aside, half is carried below 125 cm⁻¹ and nine tenths below 594, and the lowest three branches carry 31%. With tunnelling, the conductivity within such a grain is 1.32 W/(m K) along a, 0.91 along b and 0.50 along c. Tunnelling isn't calculated again for the mean values without four-phonon scattering and with one isotope of each element, but is held at 0.45 W/(m K).", "By the fitted force constants, the lowest optical mode at Γ is 37 cm⁻¹, with 75% of its kinetic energy on O (46% on O3 and 19% on O2) and 25% on Te (21% on Te1); and the lowest mode of the waves that double the cell, at the zone-boundary point q = (0, 0, 1) ≡ (0, 1, 0), is 29 cm⁻¹, moving the atoms mostly along a, with 81% of its kinetic energy on Te (61% on Te1 and 20% on Te2) and 19% on O (19% on O3). Under 40 cm⁻¹ the fit can be off by tens of cm⁻¹, and can hide a weak instability. A mode can be low because its atoms are heavy, so these shares needn't show which atom is held most loosely.", "At 300 K its phonons are strongly damped. Heat then also shifts their frequencies, which is left out, and can change the value by a third or more.", "A separate calculation of its harmonic spectrum, by frozen waves, found no imaginary mode at its own wavevectors.", "The remaining notes are on the crystal's structure and ground state.", "The crystal lies 35 meV per atom above another structure of this formula, a measured one (COD 1520934) in space group P2_12_12_1.", "Another structure of this formula, a measured one (COD 1530871) in space group P4_32_12, lies 34 meV per atom below the crystal."]}, "run_times": {"this_property": ["Drawing of randomly displaced supercells: 1 s on 4 vCPUs (AMD EPYC).", "r²SCAN single point, 94 runs: from 10 s (36 atoms, 3 k-points) to 28 s (60 atoms, 4 k-points) on 4 vCPUs (AMD EPYC), summing to 32 min.", "r²SCAN single point, 28 runs: from 8 s (48 atoms, 2×2×2 k-mesh) to 16 s (60 atoms, 2×2×2 k-mesh) on 16 vCPUs (AMD EPYC), summing to 5.5 min.", "r²SCAN DFPT permittivity and Born charges with their ground state (12 atoms, 48 k-points, 324-point k-mesh for the density and further k-points of its own for the field's response): 47 s on 16 vCPUs (AMD EPYC).", "phono3py and FourPhonon, phonon Boltzmann transport with three-phonon scattering and randomly sampled four-phonon processes, after a fit of force constants to given forces (12 atoms, 770 three-phonon q-points): 5.3 min on 16 vCPUs (Intel Xeon).", "Together these used 5.2 vCPU-hours."]}}